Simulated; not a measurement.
{"formula": "MgMnRh4Al2", "space_group": "P4/mmm", "property": "orbital make-up of the electronic states", "method": {"name": "r²SCAN, with Löwdin's projections of the states", "program": "our DFT code", "known_error": "In our tests on 61 crystals, our DFT code and VASP agreed within 0.05 eV on a centre and 1 point on a share nine times in ten, but another choice of orbitals often changes a share by 10 to 60% of itself, and typically moves a centre by 0.1 eV, or by 0.3 for an early metal's d and 0.7 for a metal's p."}, "notes": ["Our DFT code projects the states on free atoms' orbitals, made orthogonal by Löwdin's method, and our own script averages over energy, so counts and shares are approximate.", "A shell's centre is the mean energy of the middle 80% of its filled states, over all its element's atoms, and its marks are the means around their 10% and 90% points. Its count includes its share of the bonds, so a formally empty shell has one too.", "Energies are from the Fermi level, and states are counted down to −12 eV, or −17 for Al 3p. A shell may have gaps between its marks, so its centre is a mean and needn't be a level. Weight in a distant band can pull a mark far out, and the centre too.", "Densities of states are of both spins, and are converged to about 5%, except beside narrow peaks and in dips. Those at the Fermi level are averaged over about 0.1 eV, so beside a steep edge they take in its tail.", "The rest of the states lies in shells that aren't named, such as most elements' outer s, or in no orbital, as between the atoms. Most metals' empty p shells aren't projected on, so their neighbours' counts and shares take in part of that weight.", "The remaining notes are on the crystal's structure and ground state.", "r²SCAN can give a metal moments that are too large, or that the real one lacks, and can choose the wrong order."], "structure": {"cell": {"a": 4.258, "c": 6.024}, "sites": [["Mg", "1a", 0, 0, 0], ["Mn", "1d", 0.5, 0.5, 0.5], ["Rh", "4i", 0, 0.5, 0.2535], ["Al", "1b", 0, 0, 0.5], ["Al", "1c", 0.5, 0.5, 0]], "relaxed_in": "r²SCAN", "starting_structure": "a calculated one from the Open Quantum Materials Database"}, "values": {"filled_shells": {"Mn 3d": {"electrons_per_atom": 5.5, "centre_eV": -2.85, "lower_mark_eV": -4.7, "upper_mark_eV": -1.0}, "Rh 4d": {"electrons_per_atom": 8.6, "centre_eV": -2.65, "lower_mark_eV": -4.7, "upper_mark_eV": -1.1}, "Al 3p": {"electrons_per_atom": 2.3, "centre_eV": -3.64, "lower_mark_eV": -5.8, "upper_mark_eV": -1.0}}, "states_at_the_fermi_level_per_eV_per_atom": 0.4, "mean_states_per_eV_per_atom_in_ranges_from_the_fermi_level": {"−1.5 to 0 eV": 0.76, "−0.3 to 0 eV": 0.44, "0 to 0.3 eV": 0.33, "0 to 1.5 eV": 0.32}, "shares_at_the_fermi_level_percent": {"Rh 4d": 68, "Mn 3d": 12, "Al 3p": 10, "the rest": 10}, "states_at_the_fermi_level_per_eV_per_atom_of_its_element": {"Mn 3d": 0.39, "Rh 4d": 0.55, "Al 3p": 0.16}}, "ground_state": {"method": "r²SCAN", "program": "our DFT code", "energy_above_hull_meV_per_atom": 0, "magnetic_order": "antiferromagnetic"}, "notes_on_the_results": {"notes": ["Within 1.5 eV of the Fermi level the density of states, per eV and atom and averaged over about 0.1 eV, is highest (1.81) at the lower end of that range. Within 1.5 eV of the Fermi level it is lowest (0.17) at +0.65 eV."]}, "run_times": {"this_property": ["Our DFT code, r²SCAN single point with density of states (16 atoms, 200 k-points, 1,600-point k-mesh for the density of states, spin-polarised): 54 s on 16 vCPUs (AMD EPYC)."]}}